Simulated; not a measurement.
{"formula": "GaSe", "space_group": "P-6m2", "property": "pair of antisites", "of": {"defect": "Ga and Se on each other's sites", "charge": 0}, "method": {"name": "r²SCAN+rVV10 supercell, relaxed in a fixed cell", "program": "dft", "known_error": "It wasn't checked against measurement; in our tests larger cells changed it by up to 0.52 eV, and may change it by more where the two atoms aren't neighbours or leave their sites."}, "notes": ["Two nearby atoms of unlike elements, from among Ga and Se, were exchanged in a supercell of 72 atoms that repeats every 11.3 Å, and all atoms were relaxed in the fixed cell.", "Only the neutral defect was calculated, though in a crystal with a gap a charged one may cost less.", "An element's sites are numbered in the order in which the structure lists them.", "The remaining notes are on the crystal's structure and ground state.", "The gap in r²SCAN+rVV10 is typically 20 to 30% too narrow, by our tests."], "structure": {"cell": {"a": 3.755, "c": 16.06}, "sites": [["Ga", "2g", 0, 0, 0.0757], ["Ga", "2h", "1/3", "2/3", 0.4243], ["Se", "2g", 0, 0, 0.3523], ["Se", "2i", "2/3", "1/3", 0.1478]], "relaxed_in": "r²SCAN+rVV10", "starting_structure": "a measured one from the Crystallography Open Database"}, "values": {"energy_to_exchange_two_nearby_atoms_eV": 3.97}, "ground_state": {"method": "r²SCAN+rVV10", "program": "dft", "energy_above_hull_meV_per_atom": 0, "magnetic_order": "none"}, "notes_on_the_results": {"notes": ["The cheapest pair is Ga1–Se2 (2.46 Å), whose exchange takes 3.97 eV.", "The mean distance to the atoms that were nearest to each site goes from 2.45 to 2.76 Å with Se on Ga1's site (2 Ga and 2 Se, which end at 2.28 to 3.19 Å) and from 2.46 to 2.42 Å with Ga on Se2's site (1 Se and 2 Ga, which end at 2.28 to 2.49 Å). Those atoms are each site's nearest before the swap, and needn't be so afterwards. The distances that shorten by 0.4 Å or more, to under 3.6 Å, are 2 Ga–Ga from 4.19 to 3.54 Å. In all, 1 Se and 1 Ga move by 0.7 to 1.1 Å.", "The crystal's gap in r²SCAN+rVV10 is 1.43 eV, and the swap leaves 2.0 empty states about 0.2 eV above the valence band.", "A learned potential (PET-OMat) gave DFT its first guesses, and found no other low minimum by pushing the atoms around this pair, leaving aside any in which it goes back. Also relaxed: Ga2–Se1 (2.46 Å), 0.07 eV higher. Further pairs were relaxed only with that potential, which puts Ga2–Se2 (4.94 Å) and Ga1–Se1 (4.44 Å) higher, though it can misrank them. The relaxation kept any symmetry that the pair has, which may be all that stops its atoms from going back."]}, "run_times": {"this_property": ["The learned potential PET-OMat, relaxations of a supercell with an antisite pair (72 atoms, 4 defect positions): 63 s on 16 vCPUs (Intel Xeon).", "r²SCAN+rVV10 relaxation in a fixed cell, 3 runs (72 atoms, 2×2×2 k-mesh): from 73 s (5 steps) to 91 s (8 steps) on 16 vCPUs (AMD EPYC), summing to 4.0 min.", "r²SCAN+rVV10 single point, 6 runs (72 atoms): from 99 s (18 k-points) to 2.8 min (2×2×2 k-mesh, spin-polarised) on 16 vCPUs (AMD EPYC), summing to 12 min.", "r²SCAN+rVV10 single point, 2 runs (8 atoms): 9 s (72 k-points) and 13 s (162 k-points) on 4 vCPUs.", "Together these used 4.6 vCPU-hours.", "Its runs, timed or not, include those on the perfect crystal."]}}